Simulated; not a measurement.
{"formula": "BaAg2SnSeS3", "space_group": "P1", "property": "point defect", "of": {"defect": "S on Se's site"}, "method": {"name": "r²SCAN+rVV10 supercell at one k-point, searched from several starting structures in PBEsol, corrected for its size, and set against HSE06's band edges", "program": "VASP 6.6.1, with our DFT code for the band edges and the permittivity, and pydefect 0.10.1 for the correction"}, "notes": ["Charges from +2 to −2 were calculated, in a supercell of 48 atoms whose images lie 10.9 Å apart. There, at one mean-value k-point, away from Γ, VASP relaxed 16 defect structures with PBEsol, and then, with r²SCAN+rVV10, the best at each charge that the defect held. A relaxation stops, often at its first step in the second functional, once it is predicted to gain under 4 meV more in the first or 8 meV in the second, and that gain is counted. One that runs out of steps may have up to 50 meV left. The size correction (after Kumagai and Oba) uses a static permittivity of 10.1 to 14.6 by axis.", "An electron that might trap itself beside it wasn't sought. Only the nearest neighbours are listed, so longer bonds may be left out.", "The remaining notes are on the crystal's structure and ground state.", "r²SCAN+rVV10 puts Cu's and Ag's filled d levels too high, so such a compound's gap is typically 0.6 to 1.1 eV too narrow, and can close."], "caution": "Some of these results are doubtful; see the notes after them.", "values": {"host_band_gap_eV": 1.21, "stable_charges": [0], "further_charges_may_be_stable": true, "transition_levels": [], "formation_energy_with_fermi_level_at_valence_band_top_eV": {"0": -0.05}, "formation_energy_with_fermi_level_in_mid_gap_eV": -0.05, "growth_for_these_energies": {"favours_the_defect": "most", "chemical_potentials_from_elements_at_0_K_eV": {"S": -0.14, "Se": 0.0}, "in_equilibrium_with": ["solid BaAg₂SnS₄ from the Materials Project", "solid BaAg₂SnSe₄ from the Materials Project"]}}, "structure": {"cell": {"a": 6.4, "b": 6.44, "c": 6.487, "alpha": 115.2, "beta": 111.86, "gamma": 101.19}, "sites": [["Ag", "1a", 0, 0, 0], ["Ag", "1a", 0.3861, 0.356, 1.0005], ["Ba", "1a", 0.7019, 0.1931, 0.512], ["Sn", "1a", 0.1956, 0.6853, 0.4907], ["Se", "1a", 0.2312, 0.7214, 0.9069], ["S", "1a", 0.1741, 0.0612, 0.5101], ["S", "1a", 0.5612, 0.6531, 0.4849], ["S", "1a", 0.8306, 0.3162, 0.105]], "relaxed_in": "r²SCAN+rVV10", "starting_structure": "a calculated one from the Open Quantum Materials Database"}, "ground_state": {"method": "r²SCAN+rVV10", "program": "our DFT code", "energy_above_hull_meV_per_atom": 4, "magnetic_order": "none"}, "notes_on_the_results": {"notes": ["Aligned by the mean electrostatic potential, HSE06's valence-band top lies 0.37 eV below r²SCAN+rVV10's, and its conduction-band bottom 0.21 eV above r²SCAN+rVV10's, whose gap is 0.62 eV with the supercell's settings. These values leave out spin–orbit coupling, which hardly changes the ground state's gap. Unless it is said below, a deep level stays put while those edges move, so its depth changes by that edge's shift.", "At a charge of 0, it has 1 Sn at 2.41 Å, 2 Ag at 2.45 to 2.94 Å and 2 Ba at 3.31 Å, where Se had 1 Sn at 2.53 Å, 2 Ag at 2.56 to 2.93 Å and 2 Ba at 3.35 Å. At a charge of −2, it has 1 Sn at 2.41 Å, 2 Ag at 2.49 to 2.95 Å and 2 Ba at 3.35 Å, where Se had 1 Sn at 2.53 Å, 2 Ag at 2.56 to 2.93 Å and 2 Ba at 3.35 Å, and one Se atom has moved 0.9 Å off its site.", "These energies put the crystal 4 meV per atom above its competing phases of other formulas, which is within the functional's error, so it is taken as level with them, which narrows the chemical potentials' range or fixes them.", "At a charge of −2, but for the move of the conduction-band bottom to HSE06's, electrons are bound hardly more deeply than in the perfect crystal, if at all, and may lie on the host. So that charge isn't counted. Whether a charge more negative than 0 is stable isn't known, since that turns on an energy that this method can't give.", "These numbers aren't settled, and are only for information. With the Fermi level at the valence-band top, the formation energy came out at 1.58 eV at a charge of −1 and 2.18 eV at −2. Counted from the valence-band top, the runs put the level (0/−2) at 1.12 eV.", "When neutral it costs about nothing, so it mixes freely with the host."], "on_the_method": {"known_error": "This sort of defect wasn't checked systematically, but donors' levels deeper than 0.1 eV were 0.4 eV from measured ones on average, and anion vacancies' 0.6 eV; formation energies were 0.5 eV off for Schottky and Frenkel pairs, nearly all in halides, and a like calculation of neutral oxygen vacancies was 0.8 eV off."}}, "run_times": {"this_property": ["Our DFT code, r²SCAN single point (8 atoms, 4×4×4 k-mesh): 13 s on 4 vCPUs (AMD EPYC).", "Our DFT code, r²SCAN single point (8 atoms, 6×6×6 k-mesh): 13 s on 16 vCPUs (AMD EPYC).", "Our DFT code, r²SCAN single point with band energies (8 atoms, 5×5×5 k-mesh, bands at 373 k-points): 24 s on 16 vCPUs (AMD EPYC).", "Our DFT code, r²SCAN single point with band energies, 2 runs (8 atoms, 5×5×5 k-mesh): 21 s (bands at 15 k-points) and 25 s (bands at 30 k-points) on 4 vCPUs (AMD EPYC).", "Our DFT code, HSE06 single point with band energies (8 atoms, 100 k-points, bands at 2 k-points): 5.1 min on 16 vCPUs (AMD EPYC).", "Our DFT code, r²SCAN single point with band energies (8 atoms, 5×5×5 k-mesh, bands at 4 k-points): 26 s on 4 vCPUs (AMD EPYC).", "Our DFT code, r²SCAN DFPT Γ-point phonons, permittivity and Born charges with their ground state (8 atoms, 5×5×5 k-mesh, further k-points of its own for the field's response): 73 s on 16 vCPUs (AMD EPYC).", "pydefect, finite-size charge corrections, 15 runs: 2 to 3 s each on 4 vCPUs (AMD EPYC), summing to 36 s.", "Its runs, timed or not, include those on the perfect crystal, and any on an element, but not those behind its hull of competing phases."]}}